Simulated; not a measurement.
{"formula": "Sr3In4Sn4", "space_group": "Immm", "property": "relaxed structure and formation energy", "method": {"name": "r²SCAN", "program": "dft", "known_error": "On alloys and other crystals with few anions or none in our tests, it missed measured formation enthalpies by 0.05 eV per atom and volumes by 1.5% on average. Its competing phases and elements may have used any of our builds. Put on one zero, their energies agreed within 0.13 meV per atom in nine of ten, but about one magnetic run in fifty ended in another state."}, "notes": ["The values with spin–orbit coupling rest on a further run, with no atom moved. All the others leave it out.", "The hull is built from a list of measured and predicted phases of these elements, in the same method. Most of those were relaxed by a learned potential and then loosely by DFT, which in a few left the potential's cell as it was.", "The states at the Fermi level are averaged over about 0.1 eV.", "A label such as Sr1 counts that element's sites, in the structure's order.", "The formation energy is relative to fcc Sr (ferromagnetic in r²SCAN, unlike the real metal; the moments lower that metal by about 8 meV per Sr atom), tetragonal In and grey Sn.", "Our list of phases has no other structure of this formula, so none was compared.", "r²SCAN puts grey tin, the reference for Sn, about 0.1 eV per atom too far below white tin, the metal (against the real difference in Mehl et al., arXiv:2010.07168). So a metal's formation energy can be about 0.1 eV too high for each Sn atom, as our fit to measured intermetallics also finds, with a wide scatter. That changes its energy above the hull only where elemental Sn is a competing phase."], "caution": "Some of these results are doubtful; see the notes after them.", "values": {"formation_energy_eV_per_atom": -0.462, "energy_above_hull_meV_per_atom": 60, "cohesive_energy_eV_per_atom": 3.01, "band_gap_eV": 0.0, "states_at_fermi_level_per_eV_per_atom": 0.36, "unenhanced_sommerfeld_coefficient_mJ_per_K2_per_mol_of_atoms": 0.84, "density_g_per_cm3": 5.84, "volume_Å3_per_atom": 30.91, "magnetic_order": "none", "formation_energy_with_spin_orbit_eV_per_atom": -0.464, "band_gap_with_spin_orbit_eV": 0.0, "states_at_fermi_level_with_spin_orbit_per_eV_per_atom": 0.37, "dimensions_of_bonding": 3, "is_polar": false, "nearest_neighbours_Å": {"In–Sn": 2.98, "Sr–Sn": 3.5}, "neighbours": {"Sr1": "6 Sn (2 at 3.50 and 4 at 3.61 Å) [octahedron]", "Sr2": "6 Sn (4 at 3.59 and 2 at 3.73 Å), 6 In (4 at 3.61 and 2 at 3.74 Å) and 1 Sr at 4.05 Å [2 more Sn at 4.29 Å]", "In": "4 Sn (1 at 2.98, 1 at 3.06 and 2 at 3.11 Å), 1 In at 3.24 Å and 3 Sr (2 at 3.61 and 1 at 3.74 Å) [2 more In at 3.70 Å]", "Sn1": "2 In at 2.98 Å, 1 Sn at 2.98 Å and 6 Sr (4 at 3.59 and 2 at 3.61 Å)", "Sn2": "6 In (2 at 3.06 and 4 at 3.11 Å) and 3 Sr (1 at 3.50 and 2 at 3.73 Å) [2 more Sr at 4.29 Å]"}, "lowest_mixture_of_other_formulas": [{"formula": "SrInSn", "space_group": "P6_3/mmc", "share_of_atoms": 0.727, "formation_energy_eV_per_atom": -0.633, "structure_is_by_analogy": true}, {"formula": "SrIn4", "space_group": "I4/mmm", "share_of_atoms": 0.151, "formation_energy_eV_per_atom": -0.407, "structure_is_from": "the Materials Project"}, {"formula": "Sn", "share_of_atoms": 0.121}], "energy_above_that_mixture_meV_per_atom": 60}, "structure": {"cell": {"a": 5.13, "b": 8.057, "c": 16.453}, "sites": [["Sr", "2a", 0, 0, 0], ["Sr", "4j", 0.5, 0, 0.377], ["In", "8l", 0, 0.299, 0.3276], ["Sn", "4h", 0, 0.185, 0.5], ["Sn", "4i", 0, 0, 0.2127]], "relaxed_in": "r²SCAN", "before_relaxation": {"source": "a calculated one from the Alexandria database", "space_group": "Immm", "cell": {"a": 4.957, "b": 8.367, "c": 16.748}, "sites": [["Sr", "2a", 0, 0, 0], ["Sr", "4j", 0.5, 0, 0.3778], ["In", "8l", 0, 0.2942, 0.3281], ["Sn", "4h", 0, 0.1825, 0.5], ["Sn", "4i", 0, 0, 0.2139]]}}, "notes_on_the_results": {"notes": ["DFT reaches this structure both by itself and after a learned potential has taken the relaxation's first steps. No distortion of lower symmetry was looked for, except any that an order of spins or orbitals brings, so the crystal may be unstable against one.", "In a separate calculation of its elastic constants at 0 K, a strain lowered the structure's energy, so it came out mechanically unstable. These values are for it undistorted.", "No moments survive from a start with parallel spins."]}, "run_times": {"relaxation_and_ground_state": ["The learned potential PET-MAD, first guess at the structure, which DFT may not use (11 atoms): 14 s on 4 vCPUs (AMD EPYC).", "r²SCAN single point, 4 runs (11 atoms): from 12 s (120 k-points, light settings) to 24 s (120 k-points, spin-polarised, light settings) on 4 vCPUs (AMD EPYC), summing to 71 s.", "r²SCAN single point (11 atoms, 320 k-points): 13 s on 16 vCPUs (AMD EPYC).", "r²SCAN relaxation, 4 runs (11 atoms): from 9 s (135 k-points, 2 steps) to 29 s (320 k-points, 7 steps) on 16 vCPUs (AMD EPYC), summing to 81 s.", "r²SCAN relaxation (11 atoms, 48 k-points, 4 steps): 20 s on 4 vCPUs (AMD EPYC).", "r²SCAN single point with band energies (11 atoms, 135 k-points, bands at 136 k-points): 16 s on 16 vCPUs (AMD EPYC).", "r²SCAN single point with density of states (11 atoms, 72 k-points, 576-point k-mesh for the density of states): 14 s on 16 vCPUs (AMD EPYC).", "r²SCAN+SOC single point with density of states (11 atoms, 72 k-points, 576-point k-mesh for the density of states): 37 s on 16 vCPUs (AMD EPYC).", "Together these used 50 vCPU-minutes."]}}